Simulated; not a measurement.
{"formula": "HoPtSb", "space_group": "F-43m", "property": "Seebeck coefficient against doping and temperature", "of": {"carriers": "holes"}, "method": {"name": "Boltzmann equation at a constant relaxation time, on HSE06's bands without spin–orbit coupling, as our own script fitted them to its levels and r²SCAN's", "program": "Our DFT code and BoltzTraP2 26.3.1", "known_error": "In our tests on 16 doped crystals with gaps under 1 eV in r²SCAN, it missed 66 measured coefficients by 20 μV/K in the median, and nine in ten by under 70. Those tests were with spin–orbit coupling."}, "notes": ["BoltzTraP2 interpolated the bands from 150 k-points that symmetry leaves distinct, and misses further points near the edges by about 3 meV.", "In an intermetallic compound of a transition metal, HSE06 can make the gap far too wide.", "Each mass is that of one parabolic band with as many holes and the same conductivity or Seebeck coefficient. Those are of the holes alone, and count the undoped crystal's own among them.", "While one sign of carrier conducts, the coefficient depends on how the relaxation time changes with energy, and not on its length. The second set of values has scattering in proportion to the density of states, which in doped crystals missed measurements by more, nearly always falling short, and sometimes had the wrong sign.", "The highest power factor is sought among the dopings of 10¹⁷ to 10²¹ per cm³ that give the coefficient the carriers' own sign, and leave the Fermi level within 0.5 eV of the gap.", "Doping only moves the Fermi level in the static crystal's bands, which is crude at 10²¹ per cm³. Phonon drag and polarons are left out, and whether the crystal can be so doped or so heated isn't calculated.", "The remaining notes are on the crystal's structure and ground state.", "Ho is calculated as trivalent, with its 4f electrons held in the core, so their moment and levels are left out. Its PAW file is pslibrary's, regenerated with an added f projector that was set by agreement with VASP.", "The ground state's band edges weren't searched for again with spin–orbit coupling, so its gap with that may be too wide. The ground state's two gaps alone don't show whether spin–orbit coupling has inverted the bands.", "With spin–orbit coupling a gap in r²SCAN is usually too narrow, unless the bands are inverted, so it needn't be nearer the real one than the gap without.", "The ground state's values with spin–orbit coupling are our DFT code's without it, plus the changes that VASP finds in r²SCAN, since our DFT code can't add it with our PAW files that hold 4f electrons in the core."], "caution": "Some of these results are doubtful; see the notes after them.", "values": {"net_doping_per_cm3": [1e+18, 1e+19, 1e+20, 1e+21], "seebeck_coefficient_microvolt_per_K": {"300 K": [441, 247, 88, 24], "600 K": [531, 335, 154, 46], "900 K": [401, 386, 201, 69]}, "seebeck_coefficient_with_scattering_by_density_of_states_microvolt_per_K": {"300 K": [392, 201, 56, 8], "600 K": [477, 284, 109, 16], "900 K": [260, 328, 148, 26]}, "conductivity_over_relaxation_time_1e18_per_ohm_m_s": {"300 K": [0.13, 1.3, 11, 82], "600 K": [0.12, 1.2, 11, 81], "900 K": [0.17, 1.1, 10, 80]}, "undoped_seebeck_coefficient_microvolt_per_K": {"600 K": 222, "900 K": 168}, "undoped_seebeck_coefficient_with_scattering_by_density_of_states_microvolt_per_K": {"600 K": -315, "900 K": 4}, "undoped_conductivity_over_relaxation_time_1e18_per_ohm_m_s": {"600 K": 0.0043, "900 K": 0.11}, "undoped_carriers_of_each_sign_per_cm3": {"600 K": 2.4e+16, "900 K": 7.1e+17}, "fermi_level_below_the_valence_band_top_eV": {"300 K": [-0.07, 0.0, 0.11, 0.45], "600 K": [-0.19, -0.07, 0.08, 0.44], "900 K": [-0.32, -0.16, 0.05, 0.43]}, "conductivity_mass_in_electron_masses": {"300 K": [0.22, 0.22, 0.25, 0.34], "600 K": [0.24, 0.24, 0.26, 0.35], "900 K": [0.26, 0.26, 0.27, 0.35]}, "seebeck_mass_in_electron_masses": {"300 K": [0.66, 0.66, 0.67, 0.78], "600 K": [0.67, 0.67, 0.68, 0.78], "900 K": [0.69, 0.69, 0.7, 0.79]}, "highest_power_factor_over_relaxation_time_1e10_W_per_m_K2_s": {"300 K": 9.9, "600 K": 26, "900 K": 46}, "doping_at_that_power_factor_per_cm3": {"300 K": 4e+19, "600 K": 1e+20, "900 K": 2e+20}, "seebeck_coefficient_at_that_power_factor_microvolt_per_K": {"300 K": 138, "600 K": 138, "900 K": 140}, "gap_of_these_bands_eV": 0.74}, "structure": {"cell": {"a": 6.548}, "sites": [["Ho", "4a", 0, 0, 0], ["Pt", "4c", 0.25, 0.25, 0.25], ["Sb", "4b", 0.5, 0.5, 0.5]], "relaxed_in": "r²SCAN", "starting_structure": "a calculated one from the Materials Project"}, "ground_state": {"method": "r²SCAN", "program": "our DFT code", "energy_above_hull_meV_per_atom": 0, "magnetic_order_without_4f_moments": "none"}, "notes_on_the_results": {"notes": ["The bands are r²SCAN's, corrected by a fit to HSE06's own levels at 58 k-points. Near the edges the fit misses a point that is left out of it by about 2 meV, on average.", "The bands have a gap of 0.74 eV, against a gap of 0.39 eV in r²SCAN. The 4f electrons of Ho are held in the core. That leaves out their moments, which would scatter the carriers, and their levels, which may lie in the gap and trap them.", "Within 0.3 eV of their top, the valence bands have maxima at Γ (one valley, shared by 3 bands).", "These bands leave out spin–orbit coupling, which our DFT code can't give with the PAW files that we made to hold 4f in the core. It would change the coefficient wherever it splits or moves a band's edge, and may well split the holes', which several bands share. In VASP's r²SCAN, the bands have a gap of 0.16 eV with it, and a gap of 0.37 eV without.", "The undoped crystal's own electrons and holes change the coefficient by 10 μV/K or more up to 10¹⁸ per cm³ at 900 K, and the second set's often at heavier doping and lower temperature too. Those values hang on the gap, and on giving electrons and holes the same relaxation time.", "The undoped values hang on the gap, and the coefficient above all on the assumption that electrons and holes have the same relaxation time. At 600 K the two sets disagree even in its sign, so the bands alone don't settle it. At 600 K they hold only for a perfect crystal, since a real one's defects can outnumber so few carriers. At 300 K the gap is too wide for the sums to give them.", "The remaining notes are on the crystal's structure and ground state.", "Without spin–orbit coupling, a narrow gap in r²SCAN of a compound of Sb, Te, Hg or Tl can be too wide as well as too narrow."]}, "run_times": {"this_property": ["Our DFT code, r²SCAN single point with band energies, 7 runs (3 atoms, 7×7×7 k-mesh): from 5 s (bands at 29 k-points) to 6 s (bands at 19 k-points) on 4 vCPUs (AMD EPYC), summing to 38 s.", "Gaussian-process model of a hybrid's correction to the bands, 3 runs: 1 to 2 s each on 4 vCPUs (AMD EPYC), summing to 4 s.", "Our DFT code, HSE06 single point with band energies, 2 runs (3 atoms, 5×5×5 k-mesh, light settings): 77 s (bands at 20 k-points) and 91 s (bands at 28 k-points) on 16 vCPUs (AMD EPYC).", "BoltzTraP2, band interpolation and Boltzmann transport (3 atoms, 5 bands, 150 irreducible k-points): 13 s on 4 vCPUs (AMD EPYC).", "BoltzTraP2, band interpolation and search for valleys (3 atoms, 5 bands, 150 irreducible k-points): 14 s on 4 vCPUs (AMD EPYC).", "Together these used 49 vCPU-minutes."]}}